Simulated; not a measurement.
{"formula": "LaMoO4", "space_group": "P4/nbm", "property": "pair of antisites", "of": {"defect": "La and Mo on each other's sites", "charge": 0}, "method": {"name": "r²SCAN+U (U = 2.7 eV on Mo) supercell, relaxed in a fixed cell", "program": "dft", "known_error": "It wasn't checked against measurement; in our tests larger cells changed it by up to 0.52 eV, and may change it by more where the two atoms aren't neighbours or leave their sites."}, "notes": ["Only the neutral defect was calculated, though in a crystal with a gap a charged one may cost less.", "The remaining notes are on the crystal's structure and ground state.", "The gap in r²SCAN+U may be too narrow, but a U on Mo or W can also open a gap in a crystal that is really a metal.", "r²SCAN+U can choose the wrong magnetic order, or give one to a crystal that really has none.", "A U can give moments to a compound with one d electron that really has none, as it does the metal SrVO₃, and VO₂, whose ions really pair."], "caution": "The crystal's structure or ground state is in some doubt; see the notes after the results.", "values": {"energy_to_exchange_two_nearby_atoms_eV": null}, "structure": {"origin_choice": 2, "cell": {"a": 5.697, "c": 5.173}, "sites": [["La", "2a", 0.25, 0.25, 0], ["Mo", "2d", 0.75, 0.25, 0.5], ["O", "8m", 0.0773, 0.9227, 0.2626]], "relaxed_in": "r²SCAN+U (U = 2.7 eV on Mo)", "starting_structure": "a calculated one from the Alexandria database"}, "ground_state": {"method": "r²SCAN+U", "program": "dft", "energy_above_hull_meV_per_atom": 38, "magnetic_order": "antiferromagnetic"}, "notes_on_the_results": {"notes": ["Its energy isn't settled. The crystal itself has a lower form, into which the defect lets it relax. With both atoms back on their own sites, the supercell of 96 atoms relaxes to 7 meV per atom under the crystal, or 0.64 eV in all. There O has moved furthest, by 0.43 Å, and to within 0.1 Å the space group is P1. In a supercell of 96 atoms that repeats every 11.4 Å, the calculation gave 1.42 eV for the exchange of La–Mo (3.85 Å). The swap is set against the supercell relaxed without it, which lies 0.64 eV under the undistorted crystal. The cell's net moment changed by 4.00 μB. A lone swap's energy in this crystal may be very different, so nothing here counts as a value. A learned potential (PET-OMat) finds the crystal itself ready to distort, as DFT does, so DFT started from the undistorted crystal. Other minima weren't looked for, and one may be lower.", "The remaining notes are on the crystal's structure and ground state.", "The crystal's relaxation began in space group Pnc2 with 12 atoms in the primitive cell, and ended within 0.03 Å of the higher symmetry of space group P4/nbm.", "Another structure of this formula, one from Alexandria in space group C2/c, lies 28 meV per atom below the crystal."]}, "run_times": {"this_property": ["The learned potential PET-OMat, relaxations of a supercell with an antisite pair (96 atoms, 1 defect position): 3.0 min on 16 vCPUs (AMD EPYC).", "r²SCAN+U relaxation in a fixed cell, 2 runs (96 atoms, 8 k-points, spin-polarised, 16 steps): 13 to 18 min each on 16 vCPUs (AMD EPYC).", "r²SCAN+U single point, 4 runs (spin-polarised): from 26 s (12 atoms, 288 k-points) to 8.2 min (96 atoms, 36 k-points) on 16 vCPUs (AMD EPYC), summing to 17 min.", "r²SCAN+U single point (12 atoms, 64 k-points, spin-polarised): 24 s on 4 vCPUs (AMD EPYC).", "Together these used 14 vCPU-hours.", "Its runs, timed or not, include those on the perfect crystal."]}}